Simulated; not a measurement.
{"formula": "Sr5SnS6", "space_group": "C2/m", "property": "spin–orbit splittings at the band edges", "method": {"name": "r²SCAN with spin–orbit coupling", "program": "dft", "known_error": "In our tests on 11 semiconductors with no atom heavier than tellurium, r²SCAN's split-off energies were typically 5% under the measured ones (in Carrier and Wei, arXiv:cond-mat/0403409), while its gaps are usually too narrow, and its spin splittings have had only one test against measurement (Sakano et al., arXiv:1205.3005)."}, "notes": ["The bands, and so the gap, were made self-consistent with spin–orbit coupling, with no atom moved.", "The crystal has an inversion, which with time reversal keeps every level twofold, so no band's spins are split.", "Coordinates of k are in the reciprocal axes of the conventional cell.", "The remaining notes are on the crystal's structure and ground state.", "The gap in r²SCAN+rVV10 is typically 20 to 30% too narrow, by our tests."], "structure": {"cell": {"a": 7.336, "b": 12.705, "c": 7.334, "beta": 109.46}, "sites": [["Sr", "2a", 0, 0, 0], ["Sr", "4g", 0, 0.3346, 0], ["Sr", "4h", 0, 0.1669, 0.5], ["Sn", "2d", 0, 0.5, 0.5], ["S", "4i", 0.2512, 0, 0.7485], ["S", "8j", 0.2488, 0.3342, 0.7492]], "relaxed_in": "r²SCAN+rVV10", "starting_structure": "a calculated one from the Alexandria database"}, "values": {"r²SCAN_gap_without_the_coupling_eV": 2.35, "r²SCAN_gap_with_the_coupling_eV": 2.35, "valence_top_at": "zone-boundary point k = (0, 0, 0.5)", "conduction_bottom_at": "zone-boundary point k = (0, 1, 0)", "valence_spin_splitting_meV": 0, "valence_spin_splitting_coefficient_α_eV_Å": 0, "conduction_spin_splitting_meV": 0, "conduction_spin_splitting_coefficient_α_eV_Å": 0}, "ground_state": {"method": "r²SCAN+rVV10", "program": "dft", "energy_above_hull_meV_per_atom": 31, "magnetic_order": "none"}, "notes_on_the_results": {"notes": ["Without the coupling, neither edge is a threefold level that lies clear of the other bands, so no split-off energy is given."]}, "run_times": {"this_property": ["r²SCAN single point, 2 runs (12 atoms): 9 s (3×3×3 k-mesh) and 15 s (5×5×5 k-mesh) on 4 vCPUs (AMD EPYC).", "r²SCAN single point with band energies (12 atoms, 3×3×3 k-mesh, bands at 85 k-points): 11 s on 16 vCPUs (AMD EPYC).", "r²SCAN single point with band energies, 2 runs (12 atoms, 3×3×3 k-mesh): 11 s (bands at 15 k-points) and 19 s (bands at 49 k-points) on 4 vCPUs (AMD EPYC).", "r²SCAN+SOC single point with band energies (12 atoms, 3×3×3 k-mesh, with a search for the band edges over many further k-points): 8 s on 16 vCPUs (AMD EPYC).", "Together these used 8.7 vCPU-minutes."]}}